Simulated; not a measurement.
{"formula": "YInSe3", "space_group": "R3m", "property": "refractive index and optical absorption", "method": {"name": "r²SCAN+rVV10 by independent particles, moved to HSE06's gap, without excitons, local fields, phonons or spin–orbit coupling", "program": "dft", "known_error": "In our tests on 54 crystals with direct gaps over 1.2 eV, it missed the refractive index measured below the gap by 3% on average, while Abbe numbers were about a quarter too high, and absorption near the edge was often only half the measured."}, "notes": ["Local fields would lower the index and the absorption most for light polarised perpendicular to its layers. In our tests on four layered semiconductors, that index less the one within the layers was 0.2 to 0.6 too high, so a large birefringence may be half the real one, and a small one many times too small or of the wrong sign.", "The onsets share the error of HSE06's gap. In our tests on 150 semiconductors to which it gave 1 to 4 eV, HSE06 missed the measured gap by 0.3 eV on average, and was up to about 1 eV too narrow in ionic ones."], "caution": "Some of these results are doubtful; see the notes after them.", "structure": {"cell": {"a": 4.14, "c": 29.108}, "sites": [["Y", "3a", 0, 0, 0], ["In", "3a", 0, 0, 0.4784], ["Se", "3a", 0, 0, 0.1835], ["Se", "3a", 0, 0, 0.3912], ["Se", "3a", 0, 0, 0.6182]], "relaxed_in": "r²SCAN+rVV10", "starting_structure": "a calculated one from the Alexandria database"}, "values": {"refractive_index_at_long_wavelengths": 2.59, "electronic_permittivity": 6.73, "refractive_index_at_589_nm": 2.83, "refractive_index_at_589_nm_by_polarisation": {"across c": 2.77, "along c": 2.96}, "birefringence_at_long_wavelengths": 0.096, "birefringence_at_589_nm": 0.184, "abbe_number": null, "onset_of_direct_absorption_at_1_per_μm_eV": 1.71, "onset_above_band_gap_eV": 0.24, "onset_of_direct_absorption_at_10_per_μm_eV": 3.07, "direct_absorption_at_589_nm_per_μm": 3.0, "efficiency_of_an_ideal_solar_cell_0.5_μm_thick_by_direct_absorption_percent": 25.2}, "ground_state": {"method": "r²SCAN+rVV10", "program": "dft", "energy_above_hull_meV_per_atom": 27, "magnetic_order": "none"}, "notes_on_the_results": {"notes": ["Every transition is moved up by 0.42 eV, which makes the least direct gap 1.47 eV, as in HSE06. That is also its band gap.", "The transition across r²SCAN+rVV10's least direct gap, at Γ, is weak: its Kane energy 2|p|²/m is 0.69 eV, as a mean over polarisations (1.0 across c and 0.00 along c). That is summed over the 2 transitions within about 0.03 eV of the lowest. The first transition at that point whose mean Kane energy is 1 eV or more lies 0.24 eV higher.", "Some polarisation reaches 1 per μm at 1.71 eV, and at 1.79 eV all of them do, a spread of 0.09 eV. By axis, it is first reached at 1.79 eV across c and 1.71 eV along c.", "Up to 8 eV, the mean ε₂, smoothed by 0.1 eV, has peaks of 9.6 at 4.1 eV, 11 at 4.9 eV and 8.4 at 6.2 eV.", "Light of 589 nm lies above the direct gap, so the index there is the real part of a complex one, which we haven't tested and which can change fast with the wavelength. The mean index rises by 0.1175 from 656 to 486 nm, for an Abbe number of 15.6, which doesn't count, since the crystal absorbs at or near those wavelengths.", "Sunlight (AM1.5G) offers 30.0 mA/cm² above the band gap of 1.47 eV, of which a film 500 nm thick on a mirror, with no reflection at its front, absorbs 23.5. With only the radiative loss of a perfect absorber with that gap, a film's efficiency would be 25.2%.", "Spin–orbit coupling, which is left out, narrows the least direct gap by 0.15 eV, and may move the onsets by as much.", "The remaining notes are on the crystal's structure and ground state.", "At its size, the gap in r²SCAN+rVV10 is typically 20 to 40% too narrow, by our tests, and can be under half the real one."]}, "run_times": {"this_property": ["HSE06 single point with band energies (5 atoms, 121 k-points, bands at 1 k-point): 17 s on 16 vCPUs (AMD EPYC).", "r²SCAN+rVV10 single point with independent-particle optics (5 atoms, 121 k-points, 68 bands, k·p interpolation between the k-points): 27 s on 4 vCPUs (AMD EPYC).", "r²SCAN+rVV10 single point with independent-particle optics (5 atoms, 121 k-points, 1 k-point for the optics, 14 empty bands): 21 s on 4 vCPUs (AMD EPYC).", "Together these used 7.7 vCPU-minutes."]}}